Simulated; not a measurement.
{"formula": "Tl2CN2", "space_group": "P-1", "property": "lattice thermal conductivity", "of": {"temperature_K": 600}, "method": {"name": "the phonons' Boltzmann equation by relaxation times, with three-phonon and isotope scattering, and wave-like tunnelling between branches, on forces from r²SCAN+rVV10", "program": "The DFT code and phono3py 4.13, with our own scripts for the force constants", "known_error": "In our tests near 300 K, some in PBEsol, crystals that were too anharmonic for this method or had imaginary modes came out at 0.3 to 4 times the measured value."}, "notes": ["The crystal is taken as perfectly ordered, and any mixing of its elements on one kind of site, as in a solid solution, would usually lower the conductivity, and greatly if their masses differ widely.", "An element's sites are numbered in the order in which the structure lists them.", "Wavevectors q are in the reciprocal axes of the conventional cell.", "The vibrations are calculated without spin–orbit coupling, which can shift them with such heavy atoms.", "The remaining notes are on the crystal's structure and ground state.", "The gap in r²SCAN+rVV10 is typically 20 to 30% too narrow, by our tests."], "caution": "Some of these results are doubtful; see the notes after them.", "structure": {"cell": {"a": 5.347, "b": 6.521, "c": 9.578, "alpha": 98.48, "beta": 98.69, "gamma": 113.68}, "sites": [["Tl", "2i", 0.0819, 0.9394, 0.3201], ["Tl", "2i", 0.3179, 0.6794, 0.9528], ["Tl", "2i", 0.3837, 0.5676, 0.3148], ["C", "1a", 0, 0, 0], ["C", "2i", 0.2683, 0.7361, 0.6399], ["N", "2i", 0.0992, 0.761, 0.7062], ["N", "2i", 0.2156, 0.0085, 0.0734], ["N", "2i", 0.448, 0.7116, 0.5815]], "relaxed_in": "r²SCAN+rVV10", "starting_structure": "a calculated one from the Materials Project"}, "values": {"conductivity_W_per_m_K": null}, "ground_state": {"method": "r²SCAN+rVV10", "program": "dft", "energy_above_hull_meV_per_atom": 83, "magnetic_order": "none"}, "notes_on_the_results": {"notes": ["The conductivity isn't settled, since the fitted force constants give imaginary phonons, among them one of 8i cm⁻¹ at q = (0, 0, 1/2) (in the Brillouin zone of P-1), with 92% of its kinetic energy on Tl (57% on Tl2 and 23% on Tl1), which may be the fit's error or a real instability.", "With the imaginary modes simply left out, phono3py gives 0.68 W/(m K) at 600 K, as a mean over directions, with principal values from 0.45 to 1.1. That is by relaxation times and tunnelling, and without four-phonon scattering. It may be far off, and counts as no value. In our test in DFT, five real crystals with modes of up to 110i cm⁻¹ came out at 0.3 to 1.9 times their measured conductivities.", "A separate calculation of its harmonic spectrum, by frozen waves, found no imaginary mode at its own wavevectors."]}, "run_times": {"this_property": ["Drawing of randomly displaced supercells: 2 s on 4 vCPUs (AMD EPYC).", "r²SCAN+rVV10 single point, 146 runs: from 5 s (45 atoms, 2×2×2 k-mesh) to 43 s (75 atoms, 12 k-points) on 16 vCPUs, summing to 37 min.", "r²SCAN DFPT permittivity and Born charges with their ground state (15 atoms, 60 k-points, further k-points of its own for the field's response): 38 s on 16 vCPUs (AMD EPYC).", "phono3py, harmonic phonons, after a fit of force constants to given forces (15 atoms, 495 q-points): 8.4 min on 16 vCPUs (AMD EPYC).", "phono3py, phonon Boltzmann transport by relaxation times with three-phonon scattering, after a fit of force constants to given forces (15 atoms, 495 q-points): 8.2 min on 16 vCPUs (AMD EPYC).", "Together these used 15 vCPU-hours."]}}